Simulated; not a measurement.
{"formula": "Ba3LaMg4", "space_group": "P4/mmm", "property": "magnetic ground state among collinear orders", "method": {"name": "r²SCAN", "program": "dft", "known_error": "On metals with no moment on V to Ni or in an f shell in our tests, it told rightly whether a magnet has a net moment or is an antiferromagnet in 4 of 7, gave moments to 7 of 18 that have no magnetic order, and made weak magnets' moments several times too large. Its competing phases and elements may have used any of our builds. Put on one zero, their energies agreed within 0.13 meV per atom in nine of ten, but about one magnetic run in fifty ended in another state."}, "notes": ["The moments are spins alone, and a site's is that within a sphere whose radius is about 0.4 of its atom's shortest bond."], "caution": "Some of these results are doubtful; see the notes after them.", "values": {"magnetic_order": "ferromagnetic", "kind_of_order_is_decided_in_this_method": true, "net_moment_μB_per_formula_unit": 0.26, "magnetisation_T": 0.01, "site_moments_μB": {"La": 0.13}, "spin_polarisation_at_fermi_level_percent": -7, "list_of_orders": [{"order": "parallel spins", "energy_meV_per_magnetic_atom": 0}, {"order": "no moments", "energy_meV_per_magnetic_atom": 8.6}]}, "structure": {"cell": {"a": 4.247, "c": 17.338}, "sites": [["Ba", "1a", 0, 0, 0], ["Ba", "2g", 0, 0, 0.2624], ["La", "1b", 0, 0, 0.5], ["Mg", "2h", 0.5, 0.5, 0.1293], ["Mg", "2h", 0.5, 0.5, 0.3983]], "relaxed_in": "r²SCAN", "starting_structure": "a calculated one from the Alexandria database"}, "ground_state": {"method": "r²SCAN", "program": "dft", "energy_above_hull_meV_per_atom": 35}, "notes_on_the_results": {"notes": ["By their coarse meshes of k-points, the list's energies can be several meV off.", "The polarisation is averaged over about 0.1 eV, and is negative since it favours the minority spin.", "DFT often gives a metal weak moments that the real one lacks, so this one's may not be real.", "This is the lowest state found from five collinear starts. The list's distances and energies, per La, are from rougher runs with fewer k-points, on the structure relaxed from parallel spins. With the two compared states relaxed and with the full k-points, the best other state lies 5.4 meV per La higher."]}}